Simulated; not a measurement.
{"formula": "Sr2P2Se6", "space_group": "P2_1/c", "property": "electronic permittivity and Born charges", "method": {"name": "HSE06 perturbation theory, with the ions held, on the structure from r²SCAN+rVV10", "program": "dft", "known_error": "In our tests of HSE06 on 19 crystals without moments, the electronic permittivity was typically 2% from the measured one, and at worst 35% too low."}, "notes": ["Those differ slightly, which adds to the error of any difference between the runs, and can by itself fail a check.", "The indices and the reflectance, at normal incidence, hold well below the gap and above the vibrations, and the polarisability is by Clausius and Mossotti's relation. A single permittivity is a mean over directions, and the single index and the reflectance follow from the mean electronic permittivity. The principal indices are listed lowest first, and the birefringence is their spread.", "Tensors have x along a and y in the plane of a and b, and a Born tensor is that of the atom at its site's listed position, with a row for each direction of the field. An element's sites are numbered in the structure's order.", "The structure's stability wasn't tested in HSE06.", "The remaining notes are on the crystal's structure and ground state.", "The gap in r²SCAN+rVV10 is typically 20 to 30% too narrow, by our tests."], "caution": "Some of these results are doubtful; see the notes after them.", "values": {"electronic_permittivity": 5.57, "refractive_index": 2.36, "principal_refractive_indices": [2.336, 2.354, 2.389], "birefringence": 0.053, "reflectance_below_the_gap": 0.164, "electronic_polarisability_Å3_per_formula_unit": 38.4, "electronic_permittivity_tensor": [[5.57, 0, -0.06], [0, 5.46, 0], [-0.06, 0, 5.68]], "born_charges_e": [{"site": "Sr", "mean": 2.53, "tensor": [[2.57, 0.03, -0.12], [0.23, 2.47, -0.17], [0.05, -0.48, 2.55]]}, {"site": "P", "mean": 1.66, "tensor": [[1.81, -0.29, -0.26], [-0.3, 1.53, -0.36], [-0.05, -0.27, 1.65]]}, {"site": "Se1", "mean": -1.4, "tensor": [[-1.37, 0.41, 0.28], [0.32, -1.7, -0.12], [0.15, -0.07, -1.13]]}, {"site": "Se2", "mean": -1.38, "tensor": [[-1.62, 0.06, 0.12], [-0.05, -1.12, -0.07], [0, -0.28, -1.4]]}, {"site": "Se3", "mean": -1.41, "tensor": [[-1.39, 0.07, -0.03], [0.14, -1.18, -0.08], [-0.15, -0.3, -1.67]]}]}, "structure": {"cell": {"a": 6.984, "b": 7.794, "c": 11.883, "beta": 124.42}, "sites": [["Sr", "4e", 0.213, 0.1084, 0.2511], ["P", "4e", 0.1227, 0.6064, 0.0636], ["Se", "4e", 0.109, 0.1965, 0.9461], ["Se", "4e", 0.28, 0.6996, 0.959], ["Se", "4e", 0.3676, 0.0018, 0.7655]], "relaxed_in": "r²SCAN+rVV10", "starting_structure": "a measured one from the Crystallography Open Database"}, "ground_state": {"method": "r²SCAN+rVV10", "program": "dft", "energy_above_hull_meV_per_atom": 0, "magnetic_order": "none"}, "notes_on_the_results": {"notes": ["The field's k-mesh was a little too coarse. So HSE06's response is corrected by two thirds of the change that r²SCAN shows from that mesh to a converged one, since HSE06's electronic permittivity changed by about that share in our tests. Uncorrected, the mean electronic permittivity is 5.47."]}, "run_times": {"this_property": ["HSE06 single point (20 atoms, 12 k-points): 33 s on 16 vCPUs (AMD EPYC).", "HSE06 DFPT permittivity and Born charges with their ground state (20 atoms, 12 k-points): 18 min on 32 vCPUs (AMD EPYC).", "r²SCAN DFPT permittivity and Born charges with their ground state (20 atoms, 12 k-points): 2.2 min on 16 vCPUs (AMD EPYC).", "r²SCAN DFPT permittivity and Born charges with their ground state (20 atoms, 36 k-points, further k-points of its own for the field's response): 45 s on 16 vCPUs (AMD EPYC).", "Together these used 11 vCPU-hours."]}}